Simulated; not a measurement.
{"material": "amorphous SiO₂/largely crystalline HfO₂ with an oxide layer of 75% Ac and 25% Mg", "family": "dipole layers between amorphous silica and largely crystalline hafnia", "design": {"dopant": "Mg", "codopant": "Ac", "share": 75}, "added_cations_1e14_per_cm2": {"Ac": 5.44, "Mg": 1.81}, "method": "Learned potentials made this structure. NEP89 quenched the two films, and PET-MAD relaxed them, and then, with every mass set to 25 u, melted the middle of the stack at 5000 K, held it at 3200 K for 4.5 ps, cooled it to 1400 K in 9 ps and then to 100 K, and relaxed it. r²SCAN at 500 eV (PAW, Γ point, dipole correction) then relaxed it for up to 12 steps, towards 0.12 eV/Å. Atoms tagged 0 stayed where the potentials put them, and those tagged 2 moved as one body. The undoped stacks' and crystalline oxides' values were calculated beforehand in the DFT code, with the same PAW files. A threshold shift is the vacuum step of a blank, which is the same stack with a layer of HfO₂, less this stack's.", "check_against_measurements": "This method missed its check: for six elements, differences between mean shifts were 0.32 V off, where 0.25 was allowed and predicting no change gives 0.44. That supports a large change's direction, and not its size. The other quantities are unchecked. No measured shift was compared for Ac.", "limits": "There is no silicon channel, gate metal or fixed charge, and the layer was put at the interface by hand. The potentials have no explicit long-range electrostatics. PET-MAD's energies favour large dipoles more than r²SCAN's do, so it probably exaggerates differences between layers. The slab's free faces can set its gap. The melt's height is fixed by an assumed volume for each oxide, which the added thickness mostly repeats.", "note": "This is one small glass. Its step scatters from glass to glass by 0.6 to 1.2 V, depending on the layer, so only the mean of many is a prediction. A state's shares are as the DFT code divides it among the atoms, and another division would give other shares.", "zero_of_the_shifts": "The blank only adds HfO₂ to HfO₂, which should shift nothing, yet its vacuum step lies 0.26 ± 0.05 V from that of the stack with no layer, for an unknown cause. So the zero of these shifts is unsure by about that much, and those from the blank were mostly more negative than the measured ones.", "threshold_shift_of_all_cells_V": {"mean": -0.437, "standard_error": 0.076, "cells": 127, "mean_from_the_stack_with_no_layer": -0.168}, "r2SCAN": {"vacuum_step_hafnia_less_silica_eV": -1.148, "slab_gap_eV": 4.235, "highest_filled_state_shares": {"Si": 0.0, "O": 0.94, "Hf": 0.04, "Ac": 0.02, "Mg": 0.0}, "lowest_empty_state_shares": {"Si": 0.0, "O": 0.4, "Hf": 0.59, "Ac": 0.0, "Mg": 0.0}, "threshold_shift_V": -0.647, "largest_force_left_eV_per_angstrom": 0.08, "dopants": {"Ac": {"effective_coordination_number": 6.16, "oxygen_bond_angstrom": 2.572, "share_of_its_oxygens_on_Si": 0.33, "share_of_its_oxygens_on_Hf": 0.67}, "Mg": {"effective_coordination_number": 3.86, "oxygen_bond_angstrom": 1.944, "share_of_its_oxygens_on_Si": 0.62, "share_of_its_oxygens_on_Hf": 0.5}}, "Si_O_Si_bridges": 42, "oxygens_on_one_Si": 11, "O_O_bonds": 0}, "structure_from_the_learned_potentials": {"cell_angstrom": [10.5, 10.5, 29.0], "elements": "Si O O Si O O Si O O O O O O O O O O O Si Si O Si O O O O Si Si O O Si O O Si Si O Si O Si Si O O O O Si Si O O O O O O O Si Si O O O Si Si Si O O Si O O O Si O O O Si O O O O Hf O O O O Hf O O O O Hf O O O O O O Hf O Hf O O Hf O O O O Hf Hf Hf Hf Hf O Hf Hf Hf Hf O Hf Hf Hf O Hf O O O O Hf O Hf O O O O O O O O O O Hf O O Hf O Hf O O O O O Ac Mg O O Ac O O Ac Ac O O O Ac Ac Mg O", "tags": "0010011010001101100100001001101110110010011110000110110111001001011101011112112111121122221212222122122211212111212211221112211122121222112221121111111111111111111", "positions_angstrom": [[9.808, 4.388, 5.85], [6.827, 3.411, 7.644], [8.164, 7.962, 14.364], [0.954, 9.727, 6.297], [6.502, 7.398, 5.301], [5.049, 6.728, 9.62], [2.931, 4.424, 8.926], [2.878, 5.903, 8.206], [7.957, 7.218, 9.706], [0.759, 0.532, 5.312], [5.803, 4.938, 5.853], [9.678, 7.114, 7.305], [7.304, 9.282, 11.442], [8.92, 1.427, 11.77], [9.866, 4.404, 7.464], [3.334, 8.496, 9.018], [5.939, 2.018, 9.787], [4.779, 7.23, 7.138], [6.358, 0.833, 6.285], [9.76, 1.695, 10.421], [8.28, 4.0, 5.456], [10.03, 7.358, 5.742], [0.396, 3.266, 5.357], [7.738, 0.859, 7.184], [6.772, 6.665, 11.66], [0.888, 8.255, 5.616], [6.811, 3.658, 6.047], [7.916, 7.862, 11.354], [0.858, 1.596, 10.63], [4.859, 0.7, 7.001], [0.053, 4.169, 8.933], [4.272, 9.02, 11.497], [6.477, 4.579, 9.912], [3.263, 0.778, 7.436], [5.855, 3.346, 8.953], [2.84, 4.72, 10.539], [3.914, 7.117, 8.481], [10.159, 9.804, 7.319], [8.409, 1.589, 13.302], [6.037, 6.415, 6.496], [4.265, 3.652, 8.462], [2.854, 7.863, 13.652], [0.055, 3.465, 16.75], [1.557, 3.646, 8.578], [1.648, 5.742, 11.018], [0.844, 1.93, 6.162], [7.196, 6.24, 7.655], [6.655, 10.052, 5.304], [10.175, 5.834, 5.175], [3.262, 1.28, 11.727], [0.359, 5.407, 10.024], [2.39, 1.992, 6.725], [2.16, 7.252, 10.867], [2.299, 0.86, 10.51], [7.415, 8.677, 5.698], [9.622, 2.462, 19.388], [9.57, 3.175, 9.772], [3.061, 0.955, 9.059], [9.21, 0.554, 7.831], [8.287, 7.394, 8.073], [1.772, 6.702, 13.836], [6.299, 2.237, 5.44], [8.869, 8.301, 5.054], [2.995, 8.619, 10.631], [10.222, 1.77, 7.362], [9.306, 7.498, 12.06], [2.086, 1.967, 15.397], [6.404, 6.131, 10.168], [7.6, 8.695, 7.341], [9.14, 0.554, 9.434], [2.43, 9.941, 6.965], [9.252, 6.995, 13.656], [4.851, 3.132, 16.836], [6.517, 7.554, 19.246], [4.514, 0.35, 18.007], [6.234, 9.002, 23.935], [6.033, 4.776, 16.936], [4.135, 8.398, 19.048], [2.735, 9.004, 23.937], [1.107, 5.934, 17.839], [7.985, 10.009, 18.527], [0.101, 1.714, 15.573], [2.555, 8.89, 16.48], [4.48, 6.599, 21.932], [7.443, 3.532, 16.045], [4.498, 5.424, 18.139], [4.478, 2.601, 23.508], [9.732, 6.563, 23.893], [0.982, 9.323, 22.123], [2.732, 3.749, 23.946], [9.463, 7.647, 19.498], [6.23, 1.308, 23.879], [7.832, 5.101, 18.085], [2.732, 10.438, 22.403], [0.974, 1.353, 21.924], [6.234, 10.439, 22.406], [4.478, 1.348, 21.923], [9.839, 0.065, 20.292], [9.733, 10.443, 22.409], [9.734, 9.006, 23.941], [9.791, 5.277, 20.286], [4.483, 9.321, 22.117], [7.982, 1.352, 21.927], [4.484, 7.855, 23.513], [0.975, 1.583, 19.779], [8.037, 1.099, 19.827], [0.98, 2.601, 23.513], [0.843, 6.491, 19.751], [6.227, 3.75, 23.936], [9.919, 9.35, 18.55], [7.982, 6.219, 19.763], [1.164, 7.491, 16.561], [7.985, 7.855, 23.514], [6.179, 5.266, 20.346], [6.23, 5.189, 22.412], [2.731, 5.19, 22.419], [4.594, 6.526, 19.758], [2.312, 2.836, 19.068], [0.983, 7.857, 23.518], [9.73, 1.31, 23.884], [6.168, 9.223, 16.523], [1.306, 8.303, 18.775], [2.616, 0.264, 20.194], [9.732, 5.193, 22.42], [7.985, 6.601, 21.931], [2.788, 9.772, 18.341], [6.202, 0.194, 20.237], [7.038, 2.377, 18.673], [7.983, 4.075, 22.126], [7.986, 9.324, 22.121], [2.715, 5.751, 20.256], [2.732, 6.562, 23.89], [8.938, 1.349, 16.738], [2.728, 1.308, 23.874], [0.981, 4.076, 22.131], [6.235, 6.559, 23.884], [5.997, 9.353, 18.5], [2.042, 6.016, 15.297], [4.478, 4.072, 22.121], [7.98, 2.603, 23.513], [9.73, 3.752, 23.946], [8.794, 3.215, 17.626], [5.72, 5.91, 15.439], [0.978, 6.604, 21.936], [4.92, 0.005, 14.126], [0.929, 0.351, 18.132], [0.289, 10.442, 14.704], [5.701, 0.596, 11.629], [9.145, 9.487, 15.107], [9.509, 2.526, 14.078], [7.033, 2.475, 13.326], [4.637, 2.27, 19.577], [0.28, 7.412, 14.265], [9.954, 8.541, 16.704], [5.648, 8.033, 14.467], [6.172, 1.228, 15.811], [8.944, 5.48, 13.784], [8.012, 0.262, 14.114], [1.452, 5.63, 12.639], [2.466, 3.99, 16.801], [2.535, 10.397, 13.83], [8.017, 3.981, 14.253], [1.875, 9.796, 10.801]]}, "structure_after_r2SCAN": {"cell_angstrom": [10.5, 10.5, 29.0], "elements": "Si O O Si O O Si O O O O O O O O O O O Si Si O Si O O O O Si Si O O Si O O Si Si O Si O Si Si O O O O Si Si O O O O O O O Si Si O O O Si Si Si O O Si O O O Si O O O Si O O O O Hf O O O O Hf O O O O Hf O O O O O O Hf O Hf O O Hf O O O O Hf Hf Hf Hf Hf O Hf Hf Hf Hf O Hf Hf Hf O Hf O O O O Hf O Hf O O O O O O O O O O Hf O O Hf O Hf O O O O O Ac Mg O O Ac O O Ac Ac O O O Ac Ac Mg O", "tags": "0010011010001101100100001001101110110010011110000110110111001001011101011112112111121122221212222122122211212111212211221112211122121222112221121111111111111111111", "positions_angstrom": [[9.808, 4.388, 5.85], [6.827, 3.411, 7.644], [7.981, 7.793, 14.081], [0.954, 9.727, 6.297], [6.502, 7.398, 5.301], [5.036, 6.692, 9.608], [2.926, 4.422, 8.919], [2.878, 5.903, 8.206], [7.93, 7.204, 9.681], [0.759, 0.532, 5.312], [5.803, 4.938, 5.853], [9.678, 7.114, 7.305], [7.323, 9.301, 11.335], [9.018, 1.382, 11.8], [9.866, 4.404, 7.464], [3.349, 8.499, 9.019], [5.947, 1.996, 9.747], [4.779, 7.23, 7.138], [6.358, 0.833, 6.285], [9.762, 1.678, 10.415], [8.28, 4.0, 5.456], [10.03, 7.358, 5.742], [0.396, 3.266, 5.357], [7.738, 0.859, 7.184], [6.734, 6.678, 11.636], [0.888, 8.255, 5.616], [6.811, 3.658, 6.047], [7.891, 7.866, 11.323], [0.864, 1.587, 10.54], [4.859, 0.7, 7.001], [0.046, 4.146, 8.926], [4.268, 8.929, 11.516], [6.475, 4.567, 9.914], [3.263, 0.778, 7.436], [5.855, 3.339, 8.954], [2.813, 4.714, 10.529], [3.914, 7.117, 8.481], [10.159, 9.804, 7.319], [8.346, 1.512, 13.279], [6.037, 6.415, 6.496], [4.265, 3.652, 8.462], [2.693, 7.892, 13.518], [-0.231, 3.398, 16.695], [1.554, 3.642, 8.556], [1.608, 5.735, 10.976], [0.844, 1.93, 6.162], [7.196, 6.24, 7.655], [6.655, 10.052, 5.304], [10.175, 5.834, 5.175], [3.225, 1.308, 11.692], [0.33, 5.399, 9.983], [2.39, 1.992, 6.725], [2.113, 7.24, 10.797], [2.299, 0.853, 10.477], [7.415, 8.677, 5.698], [9.26, 2.516, 19.314], [9.559, 3.154, 9.76], [3.081, 0.941, 9.044], [9.21, 0.554, 7.831], [8.287, 7.394, 8.073], [1.644, 6.724, 13.755], [6.299, 2.237, 5.44], [8.869, 8.301, 5.054], [2.988, 8.593, 10.636], [10.222, 1.77, 7.362], [9.305, 7.406, 11.923], [1.815, 1.846, 15.429], [6.403, 6.121, 10.148], [7.6, 8.695, 7.341], [9.14, 0.539, 9.426], [2.43, 9.941, 6.965], [9.159, 6.861, 13.492], [4.571, 3.124, 16.617], [6.103, 7.558, 19.108], [4.161, 0.339, 17.799], [5.849, 9.02, 23.698], [5.727, 4.766, 16.671], [3.722, 8.376, 18.807], [2.351, 9.023, 23.7], [0.702, 5.939, 17.636], [7.571, 9.949, 18.358], [-0.11, 1.481, 15.775], [2.181, 8.956, 16.274], [4.096, 6.618, 21.696], [7.208, 3.536, 15.892], [4.179, 5.436, 17.888], [4.094, 2.62, 23.272], [9.347, 6.581, 23.657], [0.598, 9.342, 21.887], [2.348, 3.768, 23.71], [9.077, 7.669, 19.282], [5.845, 1.327, 23.643], [7.486, 5.168, 17.87], [2.348, 10.457, 22.166], [0.59, 1.372, 21.687], [5.85, 10.458, 22.17], [4.093, 1.367, 21.686], [9.487, 0.064, 20.044], [9.349, 10.462, 22.173], [9.349, 9.025, 23.705], [9.405, 5.303, 20.063], [4.099, 9.34, 21.881], [7.598, 1.371, 21.691], [4.099, 7.874, 23.276], [0.599, 1.616, 19.551], [7.67, 1.097, 19.573], [0.595, 2.62, 23.277], [0.454, 6.519, 19.516], [5.842, 3.768, 23.7], [9.505, 9.356, 18.31], [7.591, 6.249, 19.544], [0.836, 7.515, 16.396], [7.6, 7.874, 23.277], [5.798, 5.248, 20.124], [5.846, 5.208, 22.176], [2.346, 5.209, 22.182], [4.215, 6.514, 19.508], [1.957, 2.851, 18.889], [0.598, 7.876, 23.282], [9.346, 1.329, 23.647], [5.856, 9.134, 16.363], [0.916, 8.338, 18.547], [2.193, 0.254, 19.965], [9.348, 5.211, 22.183], [7.601, 6.62, 21.695], [2.436, 9.797, 18.119], [5.832, 0.23, 20.032], [6.685, 2.449, 18.526], [7.598, 4.094, 21.89], [7.602, 9.343, 21.884], [2.329, 5.774, 20.031], [2.348, 6.581, 23.653], [8.578, 1.337, 16.836], [2.344, 1.326, 23.638], [0.597, 4.095, 21.895], [5.851, 6.578, 23.647], [5.595, 9.325, 18.287], [1.897, 6.08, 15.222], [4.093, 4.091, 21.885], [7.596, 2.622, 23.277], [9.345, 3.771, 23.709], [8.496, 3.296, 17.526], [5.422, 5.858, 15.155], [0.594, 6.622, 21.699], [4.73, 0.025, 14.033], [0.534, 0.417, 17.823], [0.02, 10.383, 14.614], [5.66, 0.614, 11.656], [8.916, 9.335, 14.806], [9.349, 2.379, 14.213], [6.996, 2.435, 13.163], [4.309, 2.313, 19.348], [0.123, 7.392, 14.169], [9.581, 8.508, 16.497], [5.385, 8.019, 14.163], [5.994, 1.204, 15.726], [8.993, 5.328, 13.644], [7.778, 0.167, 13.962], [1.372, 5.618, 12.584], [2.174, 4.006, 16.615], [2.325, 10.458, 13.783], [7.955, 3.9, 14.15], [1.883, 9.789, 10.778]]}, "run_times": ["melt and quench of 2 cells with the learned potential PET-MAD, 64 runs (163 atoms): 2,132 to 4,833 s each on 4 vCPUs (AMD EPYC, Intel Xeon).", "r²SCAN relaxation, 127 runs (163 atoms): 269 to 2,180 s each on 16 vCPUs (AMD EPYC, Intel Xeon).", "HSE06 single point, 4 runs (163 atoms): 701 to 1,604 s each on 16 vCPUs (AMD EPYC, Intel Xeon)."]}